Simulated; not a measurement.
{"formula": "Sr7ZrN6", "space_group": "Pbcn", "property": "effective masses", "method": {"name": "r²SCAN without spin–orbit coupling or phonons, as the bare bands' conductivity masses, averaged over each edge's carriers at 300 K", "program": "The DFT code and BoltzTraP2 26.3.1", "known_error": "We have no test on bands as narrow as its holes', whose masses depend strongly on the functional, and whose real carriers often hop as small polarons, while in our tests the electrons' masses of 12 semiconductors were 8% off HSE06's."}, "notes": ["A carrier's mass is the harmonic mean over directions.", "The distance to the next band is the least at one k-point, among the states within 0.1 eV of the edge.", "The remaining notes are on the crystal's structure and ground state.", "The gap in r²SCAN is typically 20 to 30% too narrow, by our tests."], "values": {"electron_mass_mₑ": 0.42, "electron_masses_by_direction_mₑ": {"along b": 0.41, "along c": 0.41, "along a": 0.45}, "electron_density_of_states_mass_mₑ": 0.41, "effective_density_of_conduction_states_at_300_K_per_cm3": 6.6e+18, "conduction_bottom_at": "Γ", "distance_to_the_next_conduction_band_eV": 0.7, "hole_mass_mₑ": 9.5, "hole_masses_by_direction_mₑ": {"along b": 6.7, "along a": 9.4, "along c": 17}, "hole_density_of_states_mass_mₑ": 10, "effective_density_of_valence_states_at_300_K_per_cm3": 8e+20, "valence_top_at": "Γ", "distance_to_the_next_valence_band_eV": 0.0}, "structure": {"cell": {"a": 12.147, "b": 6.765, "c": 13.866}, "sites": [["Sr", "4c", 0, 0.0318, 0.25], ["Sr", "8d", 0.0399, 0.2252, 0.5111], ["Sr", "8d", 0.2178, 0.3895, 0.116], ["Sr", "8d", 0.2309, 0.3462, 0.87], ["Zr", "4c", 0, 0.5331, 0.25], ["N", "8d", 0.0829, 0.3461, 0.3434], ["N", "8d", 0.1208, 0.2791, 0.6913], ["N", "8d", 0.1603, 0.0999, 0.9955]], "relaxed_in": "r²SCAN", "starting_structure": "a calculated one from the Materials Project"}, "ground_state": {"method": "r²SCAN", "program": "dft", "energy_above_hull_meV_per_atom": 28, "magnetic_order": "none"}, "run_times": {"this_property": ["r²SCAN single point with band energies, 7 runs (56 atoms, 8 k-points): from 17 s (bands at 1 k-point) to 4.3 min (bands at 320 k-points) on 16 vCPUs, summing to 13 min.", "BoltzTraP2, band interpolation and Boltzmann transport (56 atoms, 29 bands, 241 irreducible k-points): 16 s on 4 vCPUs (AMD EPYC).", "Together these used 3.4 vCPU-hours."]}}